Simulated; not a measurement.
{"formula": "Sc3Hf4TaN8", "space_group": "R-3m", "property": "band gap", "method": {"name": "HSE06, without phonons or spin–orbit coupling, but for the values that name the coupling", "program": "dft", "known_error": "In our tests HSE06 closed several narrow gaps, of up to 0.3 eV, and an optical one of 0.75 eV. A zero can also be false where the real crystal has a lower symmetry."}, "notes": ["The calculation keeps the crystal's symmetry, so it could miss a gap that needs orbitals or charges to order, or atoms to pair."], "values": {"band_gap_eV": 0.0, "band_gap_with_spin_orbit_eV": 0.0}, "structure": {"cell": {"a": 6.358, "c": 15.522}, "sites": [["Sc", "9d", 0.5, 0, 0.5], ["Hf", "3a", 0, 0, 0], ["Hf", "9e", 0.5, 0, 0], ["Ta", "3b", 0, 0, 0.5], ["N", "6c", 0, 0, 0.2515], ["N", "18h", 0.1664, 0.8336, 0.5837]], "relaxed_in": "r²SCAN", "starting_structure": "a calculated one from the Alexandria database"}, "ground_state": {"method": "r²SCAN", "program": "dft", "energy_above_hull_meV_per_atom": 48, "band_gap_eV": 0.0, "band_gap_with_spin_orbit_eV": 0.0, "magnetic_order": "none"}, "notes_on_the_results": {"notes": ["When HSE06 is made self-consistent with spin–orbit coupling, there is still no gap."]}, "run_times": {"this_property": ["HSE06 single point with band energies (16 atoms, 108 k-points, bands at 8 k-points): 86 s on 16 vCPUs (Intel Xeon).", "HSE06 single point (16 atoms, 108 k-points): 40 s on 16 vCPUs (Intel Xeon).", "r²SCAN+SOC single point with band energies (16 atoms, 196 k-points, with a search for the band edges over many further k-points): 61 s on 16 vCPUs (Intel Xeon).", "HSE06+SOC single point with band energies (16 atoms, 108 k-points, bands at 2 k-points): 12 min on 32 vCPUs (Intel Xeon).", "Together these used 7.0 vCPU-hours."]}}